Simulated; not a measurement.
{"material": "amorphous Cu₇₀Zr₁₈Si₁₂", "family": "amorphous metals", "design": {"base": "Cu", "second": "Si", "second_percent": 12, "third": "Zr", "third_percent": 18, "fourth": null, "fourth_percent": 0}, "nominal_atomic_percent": {"Cu": 70.0, "Si": 12.0, "Zr": 18.0}, "method": "The learned potential PET-MAD-S 1.6 cooled 6 melts of about 100 atoms (starting temperature 1800 to 2200 K) at 20 to 24 K/ps, with its pressure corrected to DFT's, to 45% of their starting temperature, and then to 300 K in a few ps. r²SCAN then relaxed each glass's atoms and volume at 0 K. So fast a quench leaves more disorder than a real glass has, and the composition may really crystallise or unmix. VASP then calculated the cells in r²SCAN at one k-point, without spin. A cell counts as relaxed if no force is over 0.15 eV/Å. For the moduli, our DFT code relaxed the atoms of each cell further, to a tolerance of 0.01 eV/Å, in r²SCAN at one k-point, at VASP's volume and with spin treated as in VASP. In the cells that gave moduli, atoms moved by up to 1.17 Å, so some of the moduli are of a slightly different structure from the other values'. Our DFT code then relaxed the atoms again under each of six strains, at ±1%. A cell gives no moduli if an atom then moves by over 0.15 Å. The cells that stay elastic may be stiffer than the others. One k-point is coarse for a metal, so a finer mesh could move the moduli either way. The moduli are Voigt's averages, an upper bound. Neighbours are counted within the mean of their solid-angle shells, and their means are over the atoms. The mean bond length averages each kind of bond's median. In the list of neighbours alone, the pairs of Zr with any metal are instead counted up to the first minimum in each pair's radial distribution function, pooled over our metallic glasses: 3.82 Å for Cu–Zr and 4.18 Å for Zr–Zr. Those minima are broad, and cutoffs that were 0.1 Å shorter would lower the count around Zr by 2%. The longest of those pairs needn't touch. The solid-angle shells leave out a large atom's furthest neighbours, so the mean coordination number is under this list's average of 12.8, and the mean bond length is shorter than it would be over this list's pairs. Counts up to those minima weren't in the check against measurements. The formation energy is from the elements' crystals and molecules, whose runs had their own cutoff and k-meshes, with no correction.", "check_against_measurements": {"summary": "Against measurements on amorphous metals, this method's mean error, and its root-mean-square error in a change, were: density 3% high and 9% (31 cases); Young's modulus 9% low and 17% (58 cases, and 2 with no value). Over amorphous materials of all sorts, they were 1% high and 2% for 50 bond lengths, and 1% high and 13% for 53 coordination numbers. No formation energy or thermal conductivity was compared. Magnetisations were compared almost only for alloys rich in Fe, Co and Ni. The spins start parallel, so a dilute alloy can keep a moment here and really be no ferromagnet, as Co₄₅Y₅₅ did, with 0.12 T. Moduli for which DFT relaxed the atoms under strain, as here, weren't compared with measurements. In those that were, a learned potential proposed how the atoms shift, which relaxes them less fully, and so gives stiffer values. So this record's method is probably further below measured moduli, on average, than that comparison shows.", "properties": {"density": {"bar": "missed, with an error in a change of 9%, against a bar of 5.5% and 80% for predicting no change", "least_change_taken_as_resolved": "10%"}, "Young's modulus": {"bar": "unchecked", "least_change_taken_as_resolved": "22%"}}}, "known_limit": "The mean bond length averages each kind of bond's median length, by their numbers. So it isn't a true mean, and can't show a tail of long bonds.", "caution": "Some of these results are doubtful; see the notes after them.", "density_g_per_cm3": {"mean": 7.731, "standard_error": 0.01, "cells": 6}, "youngs_modulus_gpa": {"mean": 97.036, "standard_error": 2.941, "cells": 5}, "mean_coordination": {"mean": 11.963, "standard_error": 0.053, "cells": 6}, "mean_bond_length_angstrom": {"mean": 2.671, "standard_error": 0.003, "cells": 6}, "formation_energy_ev_per_atom": {"mean": -0.137, "standard_error": 0.005, "cells": 6}, "reuss_lower_bound_on_youngs_modulus_gpa": 86.735, "neighbours": {"Cu": {"Cu": {"number": 7.667, "median_distance_angstrom": 2.555}, "Si": {"number": 1.243, "median_distance_angstrom": 2.464}, "Zr": {"number": 3.052, "median_distance_angstrom": 2.882}}, "Si": {"Cu": {"number": 7.25, "median_distance_angstrom": 2.464}, "Si": {"number": 0.167, "median_distance_angstrom": 3.201}, "Zr": {"number": 3.431, "median_distance_angstrom": 2.852}}, "Zr": {"Cu": {"number": 11.87, "median_distance_angstrom": 2.882}, "Si": {"number": 2.287, "median_distance_angstrom": 2.852}, "Zr": {"number": 2.981, "median_distance_angstrom": 3.534}}}, "notes_on_the_results": {"remarks": ["Cell 6 gave no elastic constants. An atom moved by over 0.15 Å under a strain of 1%, which doesn't count as elastic.", "For Si–Si, over half of the pairs counted lie more than 0.4 Å beyond the sum of their covalent radii, so the figures may take in near contacts as well as bonds."]}, "run_times": ["tight r²SCAN relaxation in our DFT code, 6 runs (100 atoms): 24 to 85 s each on 16 vCPUs (AMD EPYC, Intel Xeon).", "r²SCAN relaxations in our DFT code at a strain of each sign, 31 runs (100 atoms): 44 to 271 s each on 16 vCPUs (AMD EPYC, Intel Xeon)."]}